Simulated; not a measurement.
{"material": "amorphous SiO₂/largely crystalline HfO₂ with an oxide layer of Dy, at 10.9×10¹⁴ cations/cm²", "family": "thinner and thicker dipole layers between amorphous silica and largely crystalline hafnia", "design": {"dopant": "Dy", "codopant": null, "share": 50, "cations": 12}, "added_cations_1e14_per_cm2": {"Dy": 10.88}, "method": "Learned potentials made this structure. NEP89 quenched the two films, and PET-MAD relaxed them, and then, with every mass set to 25 u, melted the middle of the stack at 5000 K, held it at 3200 K for 4.5 ps, cooled it to 1400 K in 9 ps and then to 100 K, and relaxed it. r²SCAN in our DFT code at 500 eV (PAW, Γ point, dipole correction) then relaxed it for up to 12 steps, towards 0.12 eV/Å. Atoms tagged 0 stayed where the potentials put them, and those tagged 2 moved as one body. The undoped stacks' and crystalline oxides' values were calculated beforehand in our DFT code, with the same PAW files. A threshold shift is the vacuum step of a blank, which is the same stack with a layer of HfO₂, less this stack's. The learned potential is poor for open 4f shells, so it melted Y in place of Dy, and only the DFT relaxation tells the two apart. There Dy is trivalent, with its 4f electrons held in the core, so their levels are left out of the gap. The blank's layer has as many cations as this one. What HSE06 adds to the blank is taken from a blank with eight. No cell was tested for whether bonds still join the silica to the hafnia.", "check_against_measurements": "At this dose the method failed its check. With La, Al and Y, mean shifts from the blank were 0.37 V off, where predicting no shift gives 0.29, though the three came out in the measured order. From the stack with no layer, which wasn't the check's zero, they were 0.20 V off. The measured values were interpolated or scaled from other doses, and the other elements and quantities are unchecked at this one. Measured with Dy alone, in other stacks: about −0.25 V from a 1 nm cap, of which an unknown share reached the interface (Van Elshocht et al., Journal of Vacuum Science and Technology B 27, 209, 2009).", "limits": "There is no silicon channel, gate metal or fixed charge, and the layer was put at the interface by hand. The potentials have no explicit long-range electrostatics. PET-MAD's energies favour large dipoles more than r²SCAN's do, so it probably exaggerates differences between layers. The slab's free faces can set its gap. The melt's height is fixed by an assumed volume for each oxide, which the added thickness mostly repeats.", "note": "This is one small glass. Its step scatters from glass to glass by 0.6 to 1.2 V, depending on the layer, so only the mean of many is a prediction. A state's shares are as our DFT code divides it among the atoms, and another division would give other shares.", "caution": "Some of these results are doubtful; see the notes after them.", "zero_of_the_shifts": "The blank only adds HfO₂ to HfO₂, which should shift nothing, yet its vacuum step lies 0.41 ± 0.05 V from that of the stack with no layer, for an unknown cause. So the zero of these shifts is unsure by about that much, and those from the blank were mostly more negative than the measured ones.", "threshold_shift_of_all_cells_V": {"mean": -0.648, "standard_error": 0.07, "cells": 127, "mean_from_the_stack_with_no_layer": -0.243}, "r2SCAN": {"vacuum_step_hafnia_less_silica_eV": -0.941, "slab_gap_eV": 4.226, "highest_filled_state_shares": {"O": 0.95, "Si": 0.0, "Hf": 0.05, "Dy": 0.0}, "lowest_empty_state_shares": {"O": 0.62, "Si": 0.04, "Hf": 0.06, "Dy": 0.29}, "threshold_shift_V": -0.852, "largest_force_left_eV_per_angstrom": 0.115, "dopants": {"Dy": {"effective_coordination_number": 4.88, "oxygen_bond_angstrom": 2.239, "share_of_its_oxygens_on_Si": 0.44, "share_of_its_oxygens_on_Hf": 0.46}}, "Si_O_Si_bridges": 41, "oxygens_on_one_Si": 14, "O_O_bonds": 0}, "structure_from_the_learned_potentials": {"cell_angstrom": [10.5, 10.5, 31.0], "elements": "O O O O O O Si Si Si O O O Si O Si Si Si Si O O O O O Si O O O Si O O Si O O O Si O O O Si O O Si O O O O O Si Si O Si O O O O O Si O O Si O Si O Si Si Si O O Si O O O O Hf Hf O Hf Hf O O Hf O O O Hf O O O O O O O Hf O Hf O O O O O Hf Hf O O O Hf Hf Hf O Hf O Hf O O O Hf O Hf O O O O O Hf O O O O O Hf O O Hf O Hf O O O Hf O O Hf Hf O Dy Dy O O Dy O O O O O Dy Dy O Dy Dy Dy O O Dy Dy O O O O O O O O Dy Dy", "tags": "110011000000110100011000011101011011011011000001000010111000010101010111122221121222212121222121212221222112111121121212212111122212111111112212111111111111111111111111111111", "positions_angstrom": [[4.746, 10.176, 15.445], [0.684, 5.8, 12.126], [2.245, 6.961, 6.201], [9.739, 0.756, 5.414], [10.355, 10.271, 12.589], [6.566, 10.074, 10.696], [4.377, 3.445, 6.982], [8.325, 4.834, 6.763], [2.793, 5.748, 7.129], [3.972, 4.904, 6.35], [1.731, 2.239, 9.052], [9.006, 8.667, 5.742], [3.696, 0.839, 11.552], [2.398, 0.03, 12.095], [6.05, 4.673, 8.99], [6.159, 9.91, 12.272], [5.438, 9.182, 6.819], [8.047, 7.608, 6.539], [8.058, 1.578, 7.185], [3.312, 2.373, 11.327], [2.953, 6.917, 11.001], [2.16, 9.079, 7.952], [0.265, 2.458, 6.991], [9.608, 6.411, 8.774], [4.755, 3.789, 8.543], [7.056, 4.099, 10.128], [2.993, 10.188, 17.343], [1.094, 9.608, 11.751], [3.973, 8.956, 6.143], [6.303, 6.003, 14.748], [6.451, 1.424, 7.063], [7.342, 10.242, 13.355], [4.539, 1.888, 16.997], [10.213, 9.863, 7.621], [9.581, 5.955, 11.911], [0.746, 2.947, 11.384], [1.187, 9.284, 5.544], [5.216, 5.774, 9.915], [4.517, 0.22, 16.985], [9.506, 5.06, 7.875], [9.331, 6.196, 10.332], [2.039, 6.705, 12.34], [5.422, 9.258, 8.462], [1.712, 4.614, 7.601], [3.032, 2.526, 6.869], [6.487, 8.022, 6.412], [5.645, 2.652, 6.351], [3.57, 5.886, 9.916], [9.346, 2.083, 6.325], [3.34, 6.514, 8.442], [2.411, 8.58, 6.416], [6.914, 4.845, 7.61], [5.474, 6.964, 21.728], [8.411, 7.38, 8.148], [0.725, 9.423, 10.166], [5.447, 8.551, 12.695], [2.062, 3.05, 10.494], [0.404, 7.352, 8.545], [8.251, 6.157, 5.826], [1.647, 2.975, 7.623], [6.047, 0.08, 6.259], [3.484, 2.816, 16.054], [5.942, 1.275, 8.596], [7.343, 3.697, 11.667], [10.173, 9.781, 6.0], [5.55, 10.47, 9.487], [8.738, 3.546, 5.841], [4.091, 0.19, 10.137], [0.667, 8.96, 8.565], [2.686, 4.538, 10.202], [2.958, 6.158, 13.513], [6.7, 3.305, 15.796], [4.038, 1.513, 19.744], [2.049, 4.435, 24.053], [9.046, 4.429, 24.059], [0.298, 0.294, 23.762], [0.303, 7.019, 25.155], [7.194, 8.153, 21.508], [3.697, 4.254, 20.025], [7.301, 5.544, 23.775], [9.148, 0.243, 19.871], [7.301, 0.295, 23.768], [5.552, 5.875, 25.586], [0.282, 3.015, 23.571], [3.799, 1.766, 25.154], [10.444, 6.501, 20.523], [2.048, 0.626, 25.572], [7.12, 4.093, 20.04], [5.546, 3.063, 25.539], [2.088, 9.451, 21.88], [2.058, 8.319, 25.518], [3.817, 8.268, 23.566], [0.294, 1.767, 25.154], [3.965, 9.41, 19.934], [3.808, 7.021, 25.154], [9.091, 4.193, 21.715], [9.053, 8.316, 25.532], [3.976, 7.568, 15.956], [2.054, 5.879, 25.578], [2.041, 3.065, 25.521], [5.553, 9.68, 24.05], [0.417, 8.216, 21.468], [9.049, 0.621, 25.579], [3.802, 0.295, 23.76], [5.558, 8.317, 25.529], [7.342, 2.704, 21.462], [5.576, 0.228, 20.132], [5.552, 4.43, 24.062], [0.274, 9.442, 19.891], [3.816, 2.758, 21.396], [2.115, 6.964, 21.654], [5.522, 5.456, 20.344], [5.544, 0.62, 25.577], [0.464, 4.126, 19.675], [0.518, 8.216, 15.664], [7.297, 1.767, 25.161], [5.601, 1.632, 21.69], [9.048, 9.68, 24.052], [3.796, 6.704, 19.776], [9.056, 5.873, 25.583], [3.807, 3.016, 23.573], [1.655, 6.026, 18.082], [3.805, 5.543, 23.77], [0.128, 6.635, 16.91], [9.115, 1.587, 21.521], [7.492, 6.577, 20.311], [7.237, 1.52, 19.67], [9.04, 3.064, 25.537], [7.295, 3.014, 23.576], [2.051, 9.684, 24.046], [7.826, 8.514, 15.614], [0.299, 5.541, 23.769], [3.8, 8.112, 21.42], [1.913, 4.232, 21.904], [0.313, 2.819, 21.34], [9.048, 9.119, 21.889], [3.762, 4.419, 16.263], [5.613, 9.48, 21.891], [1.974, 5.524, 20.269], [8.943, 10.463, 17.939], [0.297, 8.266, 23.569], [7.305, 7.02, 25.161], [8.95, 5.262, 19.75], [7.307, 8.265, 23.571], [2.623, 9.073, 15.494], [9.294, 8.818, 14.075], [1.964, 2.49, 16.496], [9.104, 6.909, 18.097], [6.628, 3.242, 17.964], [7.348, 9.394, 19.92], [2.027, 1.722, 21.44], [6.238, 3.867, 12.855], [8.708, 2.537, 14.283], [5.03, 0.681, 12.513], [7.749, 8.794, 17.763], [0.205, 3.05, 17.709], [0.213, 1.597, 19.429], [4.586, 4.835, 14.167], [9.719, 1.958, 12.507], [5.858, 8.113, 14.753], [9.017, 7.064, 12.929], [1.409, 8.234, 12.618], [8.141, 4.624, 14.836], [2.179, 0.216, 19.793], [7.747, 2.151, 11.718], [10.069, 5.091, 15.902], [5.732, 10.228, 17.941], [5.72, 5.273, 18.289], [5.497, 4.163, 21.955], [8.766, 3.963, 18.117], [8.698, 4.572, 12.252], [4.09, 2.635, 14.538], [3.88, 6.128, 17.567], [6.458, 1.876, 14.11]]}, "structure_after_r2SCAN": {"cell_angstrom": [10.5, 10.5, 31.0], "elements": "O O O O O O Si Si Si O O O Si O Si Si Si Si O O O O O Si O O O Si O O Si O O O Si O O O Si O O Si O O O O O Si Si O Si O O O O O Si O O Si O Si O Si Si Si O O Si O O O O Hf Hf O Hf Hf O O Hf O O O Hf O O O O O O O Hf O Hf O O O O O Hf Hf O O O Hf Hf Hf O Hf O Hf O O O Hf O Hf O O O O O Hf O O O O O Hf O O Hf O Hf O O O Hf O O Hf Hf O Dy Dy O O Dy O O O O O Dy Dy O Dy Dy Dy O O Dy Dy O O O O O O O O Dy Dy", "tags": "110011000000110100011000011101011011011011000001000010111000010101010111122221121222212121222121212221222112111121121212212111122212111111112212111111111111111111111111111111", "positions_angstrom": [[4.624, 10.153, 14.994], [0.671, 5.829, 12.074], [2.245, 6.961, 6.201], [9.739, 0.756, 5.414], [10.428, 10.213, 12.626], [6.66, 10.131, 10.571], [4.377, 3.445, 6.982], [8.325, 4.834, 6.763], [2.793, 5.748, 7.129], [3.972, 4.904, 6.35], [1.731, 2.239, 9.052], [9.006, 8.667, 5.742], [3.723, 0.823, 11.511], [2.437, 0.023, 12.12], [6.05, 4.673, 8.99], [6.229, 9.905, 12.111], [5.438, 9.182, 6.819], [8.047, 7.608, 6.539], [8.058, 1.578, 7.185], [3.386, 2.357, 11.241], [2.94, 6.952, 10.919], [2.16, 9.079, 7.952], [0.265, 2.458, 6.991], [9.608, 6.411, 8.774], [4.755, 3.789, 8.543], [7.092, 4.074, 10.063], [2.729, 10.225, 16.806], [1.142, 9.573, 11.75], [3.973, 8.956, 6.143], [6.158, 5.86, 14.339], [6.451, 1.424, 7.063], [7.387, 10.292, 13.185], [4.366, 1.797, 16.575], [10.213, 9.863, 7.621], [9.561, 5.943, 11.893], [0.843, 2.943, 11.454], [1.187, 9.284, 5.544], [5.229, 5.767, 9.926], [4.296, 0.129, 16.525], [9.506, 5.06, 7.875], [9.306, 6.177, 10.315], [2.065, 6.654, 12.258], [5.422, 9.258, 8.462], [1.712, 4.614, 7.601], [3.032, 2.526, 6.869], [6.487, 8.022, 6.412], [5.645, 2.652, 6.351], [3.586, 5.885, 9.9], [9.346, 2.083, 6.325], [3.34, 6.514, 8.442], [2.411, 8.58, 6.416], [6.914, 4.845, 7.61], [5.193, 7.08, 21.183], [8.411, 7.38, 8.148], [0.75, 9.404, 10.176], [5.525, 8.521, 12.401], [2.096, 3.044, 10.489], [0.404, 7.352, 8.545], [8.251, 6.157, 5.826], [1.647, 2.975, 7.623], [6.047, 0.08, 6.259], [3.267, 2.71, 15.662], [5.942, 1.275, 8.596], [7.508, 3.53, 11.521], [10.173, 9.781, 6.0], [5.548, 10.476, 9.456], [8.738, 3.546, 5.841], [4.08, 0.131, 10.107], [0.667, 8.96, 8.565], [2.711, 4.539, 10.208], [3.023, 5.991, 13.327], [6.33, 3.354, 15.414], [3.732, 1.637, 19.198], [1.74, 4.517, 23.497], [8.737, 4.51, 23.503], [-0.012, 0.375, 23.205], [-0.006, 7.1, 24.598], [6.9, 8.288, 20.977], [3.426, 4.363, 19.427], [6.992, 5.626, 23.218], [8.854, 0.343, 19.178], [6.992, 0.376, 23.212], [5.243, 5.956, 25.029], [-0.027, 3.097, 23.014], [3.49, 1.847, 24.598], [10.149, 6.598, 19.98], [1.738, 0.707, 25.015], [6.837, 4.281, 19.545], [5.237, 3.145, 24.982], [1.77, 9.552, 21.316], [1.749, 8.4, 24.961], [3.508, 8.349, 23.01], [-0.015, 1.848, 24.597], [3.633, 9.542, 19.418], [3.498, 7.102, 24.597], [8.786, 4.286, 21.19], [8.744, 8.397, 24.975], [3.632, 7.635, 15.564], [1.744, 5.96, 25.021], [1.732, 3.147, 24.964], [5.244, 9.762, 23.493], [0.106, 8.324, 20.922], [8.74, 0.702, 25.023], [3.493, 0.376, 23.203], [5.248, 8.398, 24.973], [7.038, 2.808, 20.907], [5.261, 0.33, 19.614], [5.243, 4.511, 23.506], [-0.045, 9.553, 19.334], [3.495, 2.868, 20.829], [1.804, 7.061, 21.137], [5.195, 5.606, 19.827], [5.235, 0.702, 25.021], [0.09, 4.225, 19.119], [0.316, 8.306, 15.32], [6.988, 1.848, 24.605], [5.301, 1.741, 21.151], [8.739, 9.761, 23.496], [3.473, 6.814, 19.255], [8.747, 5.955, 25.027], [3.498, 3.098, 23.017], [1.402, 6.035, 17.618], [3.496, 5.624, 23.213], [-0.04, 6.674, 16.446], [8.784, 1.679, 20.905], [7.224, 6.836, 19.626], [6.87, 1.694, 19.049], [8.731, 3.145, 24.981], [6.986, 3.095, 23.02], [1.742, 9.766, 23.49], [7.458, 8.326, 15.346], [-0.01, 5.623, 23.212], [3.476, 8.223, 20.876], [1.628, 4.301, 21.334], [-0.034, 2.9, 20.776], [8.756, 9.172, 21.376], [3.659, 4.283, 15.893], [5.288, 9.577, 21.35], [1.645, 5.629, 19.765], [8.57, 10.257, 17.353], [-0.012, 8.348, 23.012], [6.996, 7.102, 24.604], [8.639, 5.362, 19.167], [6.998, 8.346, 23.015], [2.352, 9.148, 14.938], [9.03, 8.865, 13.986], [1.728, 2.468, 16.062], [8.896, 6.831, 17.569], [6.212, 3.378, 17.547], [7.062, 9.608, 19.479], [1.683, 1.827, 20.813], [6.327, 3.494, 12.644], [8.604, 2.432, 14.294], [5.099, 0.653, 12.384], [7.36, 8.544, 17.489], [-0.1, 3.211, 17.092], [-0.139, 1.697, 18.757], [4.591, 4.532, 13.779], [9.85, 1.913, 12.604], [5.558, 7.898, 14.427], [8.979, 7.066, 12.873], [1.568, 8.22, 12.616], [7.974, 4.546, 14.664], [1.86, 0.328, 19.184], [8.19, 2.106, 11.371], [10.034, 5.049, 15.508], [5.436, 10.082, 17.521], [5.497, 5.526, 17.778], [5.168, 4.267, 21.392], [8.37, 4.068, 17.476], [8.702, 4.549, 12.242], [3.838, 2.438, 14.158], [3.564, 6.105, 17.058], [6.303, 1.667, 14.111]]}, "notes_on_the_results": {"known_limit": "Where our DFT code holds a lanthanide's 4f shell in the core, it uses pslibrary's PAW files with an added f projector. That projector was set by agreement with VASP, so a repeat in VASP isn't wholly independent. "}, "run_times": ["melt and quench of 2 cells with the learned potential PET-MAD, 64 runs (174 atoms): 2,479 to 5,408 s each on 4 vCPUs (AMD EPYC, Intel Xeon).", "r²SCAN relaxation in our DFT code, 127 runs (174 atoms): 151 to 1,354 s each on 16 vCPUs (AMD EPYC, Intel Xeon).", "HSE06 single point in our DFT code, 4 runs (174 atoms): 646 to 1,273 s each on 16 vCPUs (AMD EPYC, Intel Xeon)."]}